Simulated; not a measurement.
{"formula": "Au6AlGe2", "space_group": "C2/m", "property": "electric field gradients and quadrupole couplings", "method": {"name": "r²SCAN", "program": "dft", "known_error": "These runs use's own PAW data, which differ from the ground state's."}, "notes": ["The gradients are for atoms at rest. Vzz is the tensor's principal value of largest size. A coupling is the size of eQVzz/h, for the isotope's tabulated quadrupole moment Q (Stone, IAEA, INDC(NDS)-0833, 2021). A site's number counts its element's sites in the structure's order.", "Spin–orbit coupling is left out, which can move the gradients at and beside Au. In our tests it moved some heavy elements' by next to nothing, and Bi's in Bi₂Se₃ by over half."], "caution": "Some of these results are doubtful; see the notes after them.", "structure": {"cell": {"a": 11.731, "b": 4.71, "c": 7.523, "beta": 128.02}, "sites": [["Au", "4i", 0.1552, 0, 0.8449], ["Au", "4i", 0.3045, 0, 0.336], ["Au", "4i", 0.4735, 0, 0.1537], ["Al", "2a", 0, 0, 0], ["Ge", "4i", 0.14, 0, 0.4675]], "relaxed_in": "r²SCAN", "starting_structure": "a calculated one from the Alexandria database"}, "values": {"sites": {"Au1": {"Vzz_1e21_V_per_m2": -8.07, "asymmetry": 0.43, "Vzz_axis": "along b", "isotope": "197Au", "quadrupole_coupling_size_MHz": 107, "highest_NQR_line_MHz": 55.0}, "Au2": {"Vzz_1e21_V_per_m2": 14.2, "asymmetry": 0.37, "Vzz_axis": "towards a neighbouring Al", "isotope": "197Au", "quadrupole_coupling_size_MHz": 188, "highest_NQR_line_MHz": 96.1}, "Au3": {"Vzz_1e21_V_per_m2": -14.3, "asymmetry": 0.93, "Vzz_axis": "towards a neighbouring Au", "isotope": "197Au", "quadrupole_coupling_size_MHz": 190, "highest_NQR_line_MHz": 108}, "Al": {"Vzz_1e21_V_per_m2": 1.97, "asymmetry": 0.42, "isotope": "27Al", "quadrupole_coupling_size_MHz": 6.98, "highest_NQR_line_MHz": 2.03}, "Ge": {"Vzz_1e21_V_per_m2": -6.0, "asymmetry": 0.86, "isotope": "73Ge", "quadrupole_coupling_size_MHz": 28.4, "highest_NQR_line_MHz": 4.45}}}, "ground_state": {"method": "r²SCAN", "program": "dft", "energy_above_hull_meV_per_atom": 115, "magnetic_order": "none"}, "notes_on_the_results": {"notes": ["By Löwdin's projections in the DFT code, Au1's d orbitals hold 9.68 electrons, and dxy + dx²−y² − (dxz + dyz)/2 − dz² is −0.04, with z along the axis of Vzz; Au2's d orbitals hold 9.63 electrons, and dxy + dx²−y² − (dxz + dyz)/2 − dz² is −0.05, with z along the axis of Vzz; Au3's d orbitals hold 9.70 electrons, and dxy + dx²−y² − (dxz + dyz)/2 − dz² is −0.01, with z along the axis of Vzz. These counts move charge from anions to cations, so they compare only between sites with like neighbours, and to about 0.03 electron. A positive imbalance makes Vzz more positive, but uneven p orbitals, which aren't counted, often outweigh it.", "The gradient at Au1, Au2 and Au3 is less sure than the known error says. Those of linear gold(I) were 11 to 38% too small, and those of square-planar gold(III) up to 1.9 mm/s off, most of all where the measured one is near zero.", "At Al and Ge, a coarser mesh of k-points may change the gradient by up to a quarter, or by 0.04 × 10²¹ V/m² where it is small.", "Where the asymmetry is near 1, Vzz's sign and axis say little."]}, "run_times": {"this_property": ["r²SCAN single point with electric field gradients (9 atoms, 2,376 k-points): 53 s on 16 vCPUs (Intel Xeon).", "r²SCAN single point with electric field gradients on a coarser k-mesh as a check (9 atoms, 1,176 k-points): 3.1 min on 4 vCPUs (Intel Xeon).", "r²SCAN single point (9 atoms, 576 k-points): 19 s on 16 vCPUs (AMD EPYC).", "Together these used 31 vCPU-minutes."]}}